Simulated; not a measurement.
{"formula": "Rb4OBr2", "space_group": "I4/mmm", "property": "large polarons", "method": {"name": "r²SCAN+rVV10, by Fröhlich's model and Feynman's solution of it, from the band masses, the Born charges and the vibrations at Γ, with the response to a field in r²SCAN", "program": "dft", "known_error": "In our tests on six simple semiconductors and halides, the electrons' coupling lay within 20% of the value that follows from measurements in five (listed by Devreese, arXiv:cond-mat/0004497) and was half of it in CuCl (whose measured phonon we took from memory), and holes, edges of d or f bands and compounds of Pb, Bi or Po weren't tested."}, "notes": ["Spin–orbit coupling is left out. Where an edge is made of the levels of Br, other than s levels, it can change that carrier's mass severalfold, and the other values change with the mass.", "Masses are in electron masses, at the polar phonons' energy from each band edge, and α is the Fröhlich coupling. The model leaves out short-range forces, which can trap a carrier whatever its α."], "caution": "Some of these results are doubtful; see the notes after them.", "structure": {"cell": {"a": 5.376, "c": 17.127}, "sites": [["Rb", "4c", 0, 0.5, 0], ["Rb", "4e", 0, 0, 0.1555], ["O", "2a", 0, 0, 0], ["Br", "4e", 0, 0, 0.3584]], "relaxed_in": "r²SCAN+rVV10", "starting_structure": "a measured one from the Crystallography Open Database"}, "values": {"electron_frohlich_coupling": null, "electron_polaron_binding_meV": null, "electron_polaron_mass_m_e": null, "hole_frohlich_coupling": null, "hole_polaron_binding_meV": null, "hole_polaron_mass_m_e": null, "mean_longitudinal_polar_phonon_meV": null}, "ground_state": {"method": "r²SCAN+rVV10", "program": "dft", "energy_above_hull_meV_per_atom": 17, "magnetic_order": "none"}, "notes_on_the_results": {"notes": ["A polar vibration is so soft that the coupling depends on small errors in the forces. The lowest polar one lies at 30 cm⁻¹, and its kinetic energy is 83% Rb and 17% Br. Adding (2.5 meV)² to the square of each vibration's energy changes the coupling by more than our limit of 8%.", "ε∞ is 2.60 and ε₀ is 8.88, and 1/ε∞ − 1/ε₀, as a mean over directions, is 0.269. The longitudinal polar modes that screen most lie between 9 and 37 meV. One mean stands for them only roughly. Of all this, only ε∞ counts as a value.", "Electrons, at Γ: the conductivity mass is 0.40, and α uses ⟨√m⟩² = 0.40. Summed over the polar modes, α is 4.83, and with a mean phonon of 19 meV the length √(ħ/2mω) is 22.5 Å. The polaron is bound by 98.4 meV, and its mass is 1.4. None of these numbers for the electrons counts as a value, since they rest on that soft vibration.", "Holes, at Γ: their bands are flat in some direction, so they have no mass, and the model doesn't apply.", "With so narrow a calculated gap, ε∞ and a light band's mass can be far off, and the polarons' values with them.", "The remaining notes are on the crystal's structure and ground state.", "At its size, the gap in r²SCAN+rVV10 is typically 20 to 40% too narrow, by our tests, and can be under half the real one."]}, "run_times": {"this_property": ["r²SCAN+rVV10 finite-difference Γ-point phonons with their ground state, 2 runs (7 atoms): 21 s (100 k-points) and 88 s (392 k-points) on 16 vCPUs (Intel Xeon).", "r²SCAN DFPT permittivity and Born charges with their ground state (7 atoms, 100 k-points, further k-points of its own for the field's response): 47 s on 4 vCPUs (Intel Xeon 6975P-C).", "r²SCAN+rVV10 single point with band energies (7 atoms, 100 k-points, bands at 49 k-points): 17 s on 4 vCPUs (Intel Xeon).", "Together these used 33 vCPU-minutes."]}}